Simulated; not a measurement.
{"formula": "RbGe3TaO9", "space_group": "P-6c2", "property": "infrared spectrum", "method": {"name": "r²SCAN, from the harmonic vibrations at Γ and the Born charges", "program": "dft", "known_error": "In our tests of r²SCAN on 200 measured infrared and Raman lines of 41 crystals, half of the frequencies were within 1.6% and nine in ten within 7%, soft ones worst, but no intensity was compared with a measurement."}, "notes": ["By symmetry, the optical modes are 7A1′ + 12E″, seen in Raman spectra alone; 6A2″, seen in infrared spectra alone; 15E′, seen in both Raman and infrared spectra; and 5A1″ + 9A2′, seen in neither.", "Only a few kinds of bond are examined in naming a mode's motion, so it may also stretch others.", "The lines are at their harmonic, transverse frequencies. Stability away from Γ wasn't calculated. Intensities are areas, averaged over directions and for a mole of the formula as it's written. A relative one has the largest as 100, and is null where symmetry forbids the line. Brackets give the direction of the field that is absorbed. Only the main shares of the kinetic energy are given.", "The values leave out spin–orbit coupling.", "The remaining notes are on the crystal's structure and ground state.", "In a wide-gap oxide of Ti, V, Nb, Ta, Mo or W, the gap in r²SCAN is typically 0 to 15% below the measured edge of absorption, by our tests."], "caution": "Some of these results are doubtful; see the notes after them.", "structure": {"cell": {"a": 7.071, "c": 10.194}, "sites": [["Rb", "2a", 0, 0, 0], ["Ge", "6k", 0.4539, 0.0441, 0.25], ["Ta", "2c", "1/3", "2/3", 0], ["O", "6k", 0.4031, 0.2641, 0.25], ["O", "12l", 0.1059, 0.4355, 0.1104]], "relaxed_in": "r²SCAN", "starting_structure": "a measured one from the Crystallography Open Database"}, "values": {"infrared_active_lines": 21, "strongest_line_cm-1": 733, "its_intensity_km_per_mol": 3797, "total_intensity_km_per_mol": 12060, "highest_polar_longitudinal_frequency_cm-1": 928, "lines": [{"frequency_cm-1": 51, "symmetry": "A2″ (∥ c)", "relative_intensity": 0, "raman_active": false, "kinetic_energy": "Rb 86%"}, {"frequency_cm-1": 52, "symmetry": "A2′", "relative_intensity": null, "raman_active": false, "kinetic_energy": "Rb 92%"}, {"frequency_cm-1": 67, "symmetry": "E″", "relative_intensity": null, "raman_active": true, "kinetic_energy": "Rb 80%"}, {"frequency_cm-1": 70, "symmetry": "E″", "relative_intensity": null, "raman_active": true, "kinetic_energy": "O 65%, Ge 19%", "motion": "turns Ge₃O₉ groups"}, {"frequency_cm-1": 83, "symmetry": "E′ (⊥ c)", "relative_intensity": 1, "raman_active": true, "kinetic_energy": "Rb 86%"}, {"frequency_cm-1": 104, "symmetry": "E″", "relative_intensity": null, "raman_active": true, "kinetic_energy": "Ta 60%, Ge 16%"}, {"frequency_cm-1": 111, "symmetry": "A2″ (∥ c)", "relative_intensity": 0, "raman_active": false, "kinetic_energy": "O 88%", "motion": "bends Ge₃O₉ groups"}, {"frequency_cm-1": 115, "symmetry": "E′ (⊥ c)", "relative_intensity": 0, "raman_active": true, "kinetic_energy": "Ge 66%, O 34%", "motion": "shifts Ge₃O₉ groups"}, {"frequency_cm-1": 122, "symmetry": "E″", "relative_intensity": null, "raman_active": true, "kinetic_energy": "O 68%, Ge 30%"}, {"frequency_cm-1": 123, "symmetry": "A2′", "relative_intensity": null, "raman_active": false, "kinetic_energy": "Ge 46%, O 30%, Ta 17%", "motion": "turns Ge₃O₉ groups"}, {"frequency_cm-1": 133, "symmetry": "A1″", "relative_intensity": null, "raman_active": false, "kinetic_energy": "O 63%, Ge 37%"}, {"frequency_cm-1": 153, "symmetry": "E′ (⊥ c)", "relative_intensity": 1, "raman_active": true, "kinetic_energy": "Ge 38%, Ta 34%, O 28%"}, {"frequency_cm-1": 154, "symmetry": "A1′", "relative_intensity": null, "raman_active": true, "kinetic_energy": "Ge 81%, O 19%", "motion": "turns Ge₃O₉ groups"}, {"frequency_cm-1": 163, "symmetry": "E″", "relative_intensity": null, "raman_active": true, "kinetic_energy": "O 80%", "motion": "bends Ge₃O₉ groups"}, {"frequency_cm-1": 179, "symmetry": "E″", "relative_intensity": null, "raman_active": true, "kinetic_energy": "O 95%", "motion": "bends Ge₃O₉ groups"}, {"frequency_cm-1": 194, "symmetry": "A2′", "relative_intensity": null, "raman_active": false, "kinetic_energy": "Ta 56%, Ge 32%"}, {"frequency_cm-1": 201, "symmetry": "E′ (⊥ c)", "relative_intensity": 5, "raman_active": true, "kinetic_energy": "Ge 51%, O 49%", "motion": "bends Ge₃O₉ groups"}, {"frequency_cm-1": 214, "symmetry": "A2″ (∥ c)", "relative_intensity": 26, "raman_active": false, "kinetic_energy": "O 58%, Ta 41%"}, {"frequency_cm-1": 219, "symmetry": "E′ (⊥ c)", "relative_intensity": 0, "raman_active": true, "kinetic_energy": "Ge 54%, O 37%", "motion": "bends Ge₃O₉ groups"}, {"frequency_cm-1": 227, "symmetry": "A2′", "relative_intensity": null, "raman_active": false, "kinetic_energy": "O 59%, Ge 33%", "motion": "bends Ge₃O₉ groups"}, {"frequency_cm-1": 256, "symmetry": "A1″", "relative_intensity": null, "raman_active": false, "kinetic_energy": "O 75%, Ge 25%", "motion": "bends Ge₃O₉ groups"}, {"frequency_cm-1": 258, "symmetry": "A1′", "relative_intensity": null, "raman_active": true, "kinetic_energy": "O 66%, Ge 34%", "motion": "bends Ge₃O₉ groups"}, {"frequency_cm-1": 264, "symmetry": "E″", "relative_intensity": null, "raman_active": true, "kinetic_energy": "O 68%, Ge 29%", "motion": "bends Ge₃O₉ groups"}, {"frequency_cm-1": 268, "symmetry": "E′ (⊥ c)", "relative_intensity": 8, "raman_active": true, "kinetic_energy": "O 82%, Ge 17%", "motion": "bends Ge₃O₉ groups"}, {"frequency_cm-1": 286, "symmetry": "A2″ (∥ c)", "relative_intensity": 1, "raman_active": false, "kinetic_energy": "O 72%, Ge 17%", "motion": "bends Ge₃O₉ groups"}, {"frequency_cm-1": 315, "symmetry": "E′ (⊥ c)", "relative_intensity": 30, "raman_active": true, "kinetic_energy": "O 78%", "motion": "bends Ge₃O₉ groups"}, {"frequency_cm-1": 321, "symmetry": "A1″", "relative_intensity": null, "raman_active": false, "kinetic_energy": "O 97%", "motion": "bends Ge₃O₉ groups"}, {"frequency_cm-1": 331, "symmetry": "E″", "relative_intensity": null, "raman_active": true, "kinetic_energy": "O 85%", "motion": "bends Ge₃O₉ groups"}, {"frequency_cm-1": 386, "symmetry": "A2′", "relative_intensity": null, "raman_active": false, "kinetic_energy": "O 61%, Ge 33%", "motion": "bends Ge₃O₉ groups"}, {"frequency_cm-1": 389, "symmetry": "E′ (⊥ c)", "relative_intensity": 2, "raman_active": true, "kinetic_energy": "O 88%", "motion": "bends Ge₃O₉ groups"}, {"frequency_cm-1": 393, "symmetry": "A1′", "relative_intensity": null, "raman_active": true, "kinetic_energy": "Ge 53%, O 47%", "motion": "bends Ge₃O₉ groups"}, {"frequency_cm-1": 413, "symmetry": "E′ (⊥ c)", "relative_intensity": 8, "raman_active": true, "kinetic_energy": "O 87%", "motion": "bends Ge₃O₉ groups"}, {"frequency_cm-1": 422, "symmetry": "E″", "relative_intensity": null, "raman_active": true, "kinetic_energy": "O 73%, Ge 27%", "motion": "bends Ge₃O₉ groups"}, {"frequency_cm-1": 430, "symmetry": "A2′", "relative_intensity": null, "raman_active": false, "kinetic_energy": "O 66%, Ge 27%", "motion": "bends Ge₃O₉ groups"}, {"frequency_cm-1": 431, "symmetry": "E″", "relative_intensity": null, "raman_active": true, "kinetic_energy": "O 64%, Ge 23%", "motion": "bends Ge₃O₉ groups"}, {"frequency_cm-1": 450, "symmetry": "A2″ (∥ c)", "relative_intensity": 0, "raman_active": false, "kinetic_energy": "O 69%, Ge 24%", "motion": "bends Ge₃O₉ groups"}, {"frequency_cm-1": 461, "symmetry": "A1′", "relative_intensity": null, "raman_active": true, "kinetic_energy": "O 92%", "motion": "bends Ge₃O₉ groups"}, {"frequency_cm-1": 488, "symmetry": "A1″", "relative_intensity": null, "raman_active": false, "kinetic_energy": "O 76%, Ge 24%", "motion": "bends Ge₃O₉ groups"}, {"frequency_cm-1": 511, "symmetry": "A1′", "relative_intensity": null, "raman_active": true, "kinetic_energy": "O 91%", "motion": "stretches Ge–O symmetrically"}, {"frequency_cm-1": 511, "symmetry": "A2′", "relative_intensity": null, "raman_active": false, "kinetic_energy": "O 89%", "motion": "stretches Ge–O symmetrically"}, {"frequency_cm-1": 542, "symmetry": "E′ (⊥ c)", "relative_intensity": 0, "raman_active": true, "kinetic_energy": "O 59%, Ge 41%", "motion": "stretches Ge–O"}, {"frequency_cm-1": 545, "symmetry": "E′ (⊥ c)", "relative_intensity": 22, "raman_active": true, "kinetic_energy": "O 59%, Ge 40%", "motion": "stretches Ge–O"}, {"frequency_cm-1": 733, "symmetry": "A2″ (∥ c)", "relative_intensity": 100, "raman_active": false, "kinetic_energy": "O 85%", "motion": "stretches Ge–O antisymmetrically"}, {"frequency_cm-1": 775, "symmetry": "E″", "relative_intensity": null, "raman_active": true, "kinetic_energy": "O 87%", "motion": "stretches Ge–O antisymmetrically"}, {"frequency_cm-1": 783, "symmetry": "E′ (⊥ c)", "relative_intensity": 100, "raman_active": true, "kinetic_energy": "O 89%", "motion": "stretches Ge–O"}, {"frequency_cm-1": 800, "symmetry": "E″", "relative_intensity": null, "raman_active": true, "kinetic_energy": "O 90%", "motion": "stretches Ge–O antisymmetrically"}, {"frequency_cm-1": 801, "symmetry": "E′ (⊥ c)", "relative_intensity": 7, "raman_active": true, "kinetic_energy": "O 90%", "motion": "stretches Ge–O"}, {"frequency_cm-1": 828, "symmetry": "A2′", "relative_intensity": null, "raman_active": false, "kinetic_energy": "O 90%", "motion": "stretches Ge–O antisymmetrically"}, {"frequency_cm-1": 829, "symmetry": "A1′", "relative_intensity": null, "raman_active": true, "kinetic_energy": "O 90%", "motion": "stretches Ge–O antisymmetrically"}, {"frequency_cm-1": 896, "symmetry": "A2′", "relative_intensity": null, "raman_active": false, "kinetic_energy": "O 92%", "motion": "stretches Ge–O symmetrically"}, {"frequency_cm-1": 916, "symmetry": "E′ (⊥ c)", "relative_intensity": 0, "raman_active": true, "kinetic_energy": "O 97%", "motion": "stretches Ge–O"}, {"frequency_cm-1": 918, "symmetry": "E′ (⊥ c)", "relative_intensity": 2, "raman_active": true, "kinetic_energy": "O 98%", "motion": "stretches Ge–O"}, {"frequency_cm-1": 976, "symmetry": "A1′", "relative_intensity": null, "raman_active": true, "kinetic_energy": "O 95%", "motion": "stretches Ge–O symmetrically"}, {"frequency_cm-1": 991, "symmetry": "A1″", "relative_intensity": null, "raman_active": false, "kinetic_energy": "O 90%", "motion": "stretches Ge–O antisymmetrically"}]}, "ground_state": {"method": "r²SCAN", "program": "dft", "energy_above_hull_meV_per_atom": 7, "magnetic_order": "none"}, "notes_on_the_results": {"notes": ["The second strongest line, at 783 cm⁻¹, is 100% as strong as the strongest, so a small error could make them change places.", "The Born charges, as means over directions and each element's atoms, are 1.28 for Rb, 3.62 for Ge, 6.51 for Ta and −2.07 for O. A line's dipole needn't follow from the mean Born charges, since their principal values run from 2.85 to 4.33 for Ge and from −4.13 to −1.10 for O."]}, "run_times": {"this_property": ["r²SCAN DFPT Γ-point phonons, permittivity and Born charges with their ground state (28 atoms, 48 k-points, further k-points of its own for the field's response): 55 s on 16 vCPUs (AMD EPYC)."]}}